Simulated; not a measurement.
{"formula": "K2ZrIrO6", "space_group": "Fm-3m", "property": "relaxed structure and formation energy", "method": {"name": "r²SCAN", "program": "dft", "known_error": "On oxides and halides in our tests, it missed measured formation enthalpies by 0.07 eV per atom and volumes by 1% on average. Its competing phases and elements may have used any of our builds. Put on one zero, their energies agreed within 0.13 meV per atom in nine of ten, but about one magnetic run in fifty ended in another state."}, "notes": ["A learned potential took the relaxation's first steps, and DFT finished it. No distortion of lower symmetry was looked for, except any that an order of spins or orbitals brings, so the crystal may be unstable against one.", "The values with spin–orbit coupling rest on a further run, with no atom moved and the spins started along c. All the others leave it out.", "The hull is built from a list of measured and predicted phases of these elements, in the same method. Most of those were relaxed by a learned potential and then loosely by DFT, which in a few left the potential's cell as it was.", "In our tests the cohesive energies of 22 transition metals missed by 0.4 eV per atom on average, and a compound carries its elements' errors in proportion.", "The states at the Fermi level are averaged over about 0.1 eV.", "Our list of phases has no other structure of this formula, so none was compared.", "Without a U, r²SCAN can turn an insulating oxide or halide with moments into a metal.", "The magnetic orders were compared without spin–orbit coupling, which is strong on Ir, and can change which is lowest.", "r²SCAN can give a metal moments that are too large, or that the real one lacks, and can choose the wrong order."], "structure": {"cell": {"a": 8.022}, "sites": [["K", "8c", 0.25, 0.25, 0.25], ["Zr", "4a", 0, 0, 0], ["Ir", "4b", 0.5, 0.5, 0.5], ["O", "24e", 0.2601, 0, 0]], "relaxed_in": "r²SCAN", "before_relaxation": {"source": "a calculated one from the Open Quantum Materials Database", "space_group": "Fm-3m", "cell": {"a": 8.024}, "sites": [["K", "8c", 0.25, 0.25, 0.25], ["Zr", "4a", 0, 0, 0], ["Ir", "4b", 0.5, 0.5, 0.5], ["O", "24e", 0.2596, 0, 0]]}}, "values": {"formation_energy_eV_per_atom": -2.06, "energy_above_hull_meV_per_atom": 0, "cohesive_energy_eV_per_atom": 5.22, "band_gap_eV": 0.0, "states_at_fermi_level_per_eV_per_atom": 0.11, "unenhanced_sommerfeld_coefficient_mJ_per_K2_per_mol_of_atoms": 0.26, "density_g_per_cm3": 5.89, "volume_Å3_per_atom": 12.91, "magnetic_order": "antiferromagnetic", "kind_of_order_is_decided_in_this_method": true, "net_moment_μB_per_formula_unit": 0.0, "formation_energy_with_spin_orbit_eV_per_atom": -2.07, "band_gap_with_spin_orbit_eV": 0.0, "states_at_fermi_level_with_spin_orbit_per_eV_per_atom": 0.1, "dimensions_of_bonding": 3, "is_polar": false, "nearest_neighbours_Å": {"Ir–O": 1.92, "Zr–O": 2.09, "K–O": 2.84}, "neighbours": {"K": "12 O at 2.84 Å [KO₁₂ cuboctahedron]", "Zr": "6 O at 2.09 Å [ZrO₆ octahedron]", "Ir": "6 O at 1.92 Å [IrO₆ octahedron]", "O": "1 Ir at 1.92 Å, 1 Zr at 2.09 Å (Ir–O–Zr 180°) and 4 K at 2.84 Å"}, "shortest_distances_of_other_pairs_Å": {"K–Zr": 3.47, "K–Ir": 3.47}, "lowest_mixture_of_other_formulas": [{"formula": "K3ZrIr2O9", "space_group": "P6_3/mmc", "share_of_atoms": 0.5, "formation_energy_eV_per_atom": -1.772, "structure_is_by_analogy": true}, {"formula": "K3IrO5", "space_group": "C2/m", "share_of_atoms": 0.3, "formation_energy_eV_per_atom": -1.322, "structure_is_from": "our own calculations"}, {"formula": "ZrO2", "space_group": "P2_1/c", "share_of_atoms": 0.2, "formation_energy_eV_per_atom": -3.742, "structure_is_from": "the Materials Project"}], "energy_above_that_mixture_meV_per_atom": -29}, "notes_on_the_results": {"notes": ["Through its 6 O, Zr shares corners with 6 Ir. Through its 6 O, Ir shares corners with 6 Zr. That count leaves out K.", "The formation energy is relative to bcc K, ω-Zr (lower in r²SCAN than its usual form), fcc Ir and O₂ molecules.", "The relaxed crystal is itself among the listed phases, one from Alexandria.", "It has no gap, as the valence and conduction bands overlap, by at least 0.59 eV.", "With spin–orbit coupling it has no gap, as the valence and conduction bands overlap by at least 0.42 eV. Without it there is none, as they overlap by at least 0.59 eV. The two overlaps come from different k-points, so a change in them needn't all be the coupling's."]}, "run_times": {"relaxation_and_ground_state": ["The learned potential PET-MAD, first guess at the structure, which DFT may not use (10 atoms): 10 s on 4 vCPUs (Intel Xeon).", "r²SCAN single point, 18 runs: from 8 s (10 atoms, 4×4×4 k-mesh, spin-polarised) to 35 s (20 atoms, 108 k-points, spin-polarised, light settings) on 4 vCPUs (Intel Xeon), summing to 4.5 min.", "r²SCAN single point (20 atoms, 360 k-points, spin-polarised): 17 s on 16 vCPUs (Intel Xeon).", "r²SCAN relaxation, 2 runs (10 atoms, 7×7×7 k-mesh, spin-polarised): 6 s (5 steps) and 19 s (6 steps) on 16 vCPUs (Intel Xeon).", "r²SCAN single point with band energies, 3 runs (20 atoms, 360 k-points, spin-polarised): from 22 s (bands at 9 k-points) to 48 s (bands at 289 k-points) on 16 vCPUs (Intel Xeon), summing to 1.7 min.", "r²SCAN single point with density of states (20 atoms, 72 k-points, 576-point k-mesh for the density of states, spin-polarised): 19 s on 16 vCPUs (Intel Xeon).", "r²SCAN+SOC single point with density of states (20 atoms, 72 k-points, 576-point k-mesh for the density of states): 96 s on 16 vCPUs (Intel Xeon).", "r²SCAN+SOC single point with band energies (20 atoms, 72 k-points, bands at 12 k-points): 38 s on 16 vCPUs (Intel Xeon).", "Together these used 98 vCPU-minutes."]}}